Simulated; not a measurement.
{"formula": "ZrPtSi", "space_group": "Pnma", "property": "dilute substitutional solute", "of": {"solute": "Sb"}, "method": {"name": "r²SCAN supercell, relaxed in a fixed cell and corrected for its strain", "program": "dft", "known_error": "In pure non-magnetic metals, plain r²SCAN missed 22 measured heats of solution by 0.13 eV on average and up to 0.5, 32 changes of volume by 0.6 Å³ and up to 3.8, with transition metals' the worst, and 18 bindings with a vacancy by 0.07 eV and up to 0.2, and all three heats at saturation were 0.3 to 0.7 eV too high; no compound was checked."}, "notes": ["One atom of Sb took the place of one of Si or Pt or Zr in a supercell of 48 atoms that repeats every 10.1 Å, and the atoms were relaxed in the fixed cell. Each of three unlike sites was calculated.", "The values leave out spin–orbit coupling."], "structure": {"cell": {"a": 6.629, "b": 3.912, "c": 7.567}, "sites": [["Zr", "4c", 0.024, 0.25, 0.1781], ["Pt", "4c", 0.1453, 0.25, 0.5647], ["Si", "4c", 0.2641, 0.25, 0.8785]], "relaxed_in": "r²SCAN", "starting_structure": "a measured one from the Crystallography Open Database"}, "values": {"replaces": "Si", "heat_of_solution_from_its_element_eV": 0.31, "chemical_potential_of_the_replaced_atom_for_that_heat_from_its_element_eV": -1.29, "heat_of_solution_at_saturation_eV": 0.95, "change_of_volume_Å3_per_solute_atom": 10.5}, "ground_state": {"method": "r²SCAN", "program": "dft", "energy_above_hull_meV_per_atom": 0, "magnetic_order": "none"}, "notes_on_the_results": {"notes": ["Its heat of solution on Si is 0.31 eV, counted from rhombohedral Sb (space group R-3m). That is for the growth of the host that favours the solute most, with a chemical potential, counted from the element at 0 K, of −1.29 eV for Si, in equilibrium with solid ZrPt from the Materials Project. The heat would be 2.39 eV on Pt and 2.49 eV on Zr, in the growth that favours each. So those differences needn't be site preferences. The Sb prefers the site of Si to that of Pt by 2.08 eV where the host is grown poorest in Si, the site of Si to that of Pt by 0.79 eV where it is poorest in Pt, and the site of Si to that of Zr by 0.88 eV where it is poorest in Zr. At saturation the heat on Si is 0.95 eV, with chemical potentials, counted from the elements at 0 K, of −0.64 eV for Sb and −1.29 eV for Si, in equilibrium with solid ZrPt from the Materials Project, solid ZrSb from the Materials Project and solid Zr₃Pt₄Sb₄ from OQMD. That heat depends on how stable solid Zr₃Pt₄Sb₄ really is, for which only a predicted structure was used. The higher the heat at saturation, the less dissolves.", "With the Sb on Si, relaxing moves the nearest atoms: 4 Pt by 0.14 Å outwards on average; 5 Zr by 0.08 Å outwards on average. The Sb ends 0.04 Å off the site, and as nearest neighbours has 4 Pt at 2.64 to 2.71 Å and 5 Zr at 2.85 to 2.90 Å. By the cell's stress and the host's bulk modulus, each atom of Sb would swell the crystal by 10.5 Å³, or 64% of a mean atom's volume. For the fixed cell's strain, 0.06 eV has been taken off its energy there. For a large misfit, larger cells changed the heats by up to 0.2 eV in our three tests, and may change them by more. This state has no moments, and no run started with one on the solute.", "On Pt the Sb would change the volume by +9.6 Å³, and has 4 Si at 2.59 to 2.83 Å, 5 Zr at 2.88 to 2.99 Å and 2 Pt at 3.24 Å. On Zr it would change the volume by +6.4 Å³, and has 5 Si at 2.66 to 3.00 Å, 6 Pt at 2.92 to 3.37 Å and 2 Zr at 3.13 Å.", "No site between the atoms was calculated. Each cell was relaxed again after the Sb had been pushed 0.3 Å off its place, so that no symmetry could hold it. That gained no more than 0.02 eV. A lower form may still have been missed. Zero-point motion and the entropy of vibrations are left out."]}, "run_times": {"this_property": ["Choice of a supercell: 2 s on 16 vCPUs (AMD EPYC).", "r²SCAN single point, 9 runs: from 10 s (12 atoms, 864 k-points) to 2.1 min (48 atoms, 6×6×6 k-mesh) on 16 vCPUs (AMD EPYC), summing to 8.9 min.", "r²SCAN relaxation in a fixed cell, 9 runs (48 atoms, 3×3×3 k-mesh): from 33 s (4 steps) to 76 s (6 steps) on 16 vCPUs (AMD EPYC), summing to 7.3 min.", "Together these used 4.4 vCPU-hours.", "Its runs, timed or not, include those on the perfect crystal, but not any shared ones behind its elements' energies and its competing phases."]}}